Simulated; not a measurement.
{"material": "amorphous H₃₂N₃₁B₂₂Si₁₅ at 2.492 g/cm³", "nominal_atomic_percent": {"B": 22.0, "H": 32.0, "N": 31.0, "Si": 15.0}, "how_its_cells_were_made": "Learned potentials (NEPs) cooled 6 melts of about 130 atoms (starting temperature 3600 to 3900 K) at 7.8 to 33 K/ps, at the stated density. Of several coolings of each, the amorphous one of lowest energy was annealed by the learned potential PET-MAD. The amorphous ones were 6 from the NEP fitted to PBEsol. VASP, in r²SCAN+rVV10 without spin, then relaxed each glass's atoms at 0 K. Springs hindered gas molecules from forming while it was hot. The density is an input. So fast a quench leaves far more dangling bonds than a real film has, and the composition may really crystallise or unmix.", "cell": "Number 6 of 6. One cell's values scatter about the glass's.", "atoms_in_the_cell": {"B": 29, "H": 42, "N": 41, "Si": 20}, "structure": {"method": "A learned potential's quench, last relaxed in r²SCAN+rVV10 by our DFT code.", "cubic_cell_side_angstrom": 9.98, "positions_angstrom": {"B": [[7.81, 6.44, 2.44], [0.8, 3.82, 3.76], [4.64, 5.3, 2.32], [8.17, 0.61, 6.88], [6.02, 4.1, 0.59], [1.64, 8.52, 2.66], [6.89, 6.26, 4.75], [0.57, 0.44, 1.47], [0.58, 0.24, 6.37], [2.77, 6.16, 7.32], [8.52, 4.22, 1.35], [3.39, 3.66, 4.13], [2.92, 9.83, 5.41], [0.66, 0.4, 3.89], [6.97, 1.77, 0.81], [4.32, 1.89, 4.95], [5.71, 4.06, 5.39], [7.56, 3.13, 8.74], [2.24, 8.99, 0.31], [4.78, 9.0, 9.84], [6.8, 1.9, 5.21], [9.31, 2.09, 5.2], [9.8, 2.49, 2.67], [8.59, 7.82, 0.55], [1.3, 8.2, 5.2], [8.58, 8.72, 3.24], [9.34, 2.18, 0.24], [1.9, 2.09, 5.3], [3.78, 7.74, 1.88]], "H": [[3.13, 5.82, 5.7], [5.27, 3.66, 7.9], [0.13, 5.83, 1.51], [4.29, 8.5, 2.68], [1.56, 3.09, 9.5], [2.32, 2.6, 1.61], [9.45, 5.54, 7.24], [6.42, 3.85, 6.37], [8.32, 9.36, 2.25], [5.09, 0.16, 9.89], [2.24, 7.47, 5.09], [0.85, 3.39, 2.52], [6.13, 9.07, 1.49], [5.34, 1.81, 9.05], [6.77, 9.23, 3.81], [5.48, 8.53, 5.99], [3.64, 3.69, 0.08], [6.88, 7.43, 4.98], [9.62, 7.78, 1.11], [4.74, 0.19, 3.23], [6.78, 6.53, 3.26], [2.83, 0.44, 2.77], [0.99, 4.91, 5.77], [0.28, 7.63, 8.06], [1.67, 2.06, 7.47], [1.65, 6.25, 6.95], [4.28, 1.42, 1.12], [7.1, 2.33, 7.96], [5.92, 5.79, 7.26], [8.74, 9.34, 4.24], [4.33, 7.55, 4.34], [9.44, 3.13, 6.34], [9.09, 6.44, 9.35], [4.38, 7.34, 7.95], [7.13, 7.08, 6.69], [3.17, 6.14, 9.97], [8.43, 4.78, 0.31], [2.91, 1.49, 9.39], [1.45, 6.84, 9.73], [2.05, 4.86, 1.49], [3.74, 9.04, 5.13], [7.44, 0.87, 0.2]], "N": [[3.58, 8.53, 0.51], [5.67, 5.22, 9.63], [6.65, 3.17, 4.37], [9.55, 0.26, 7.35], [3.58, 5.06, 3.41], [1.39, 9.25, 1.46], [9.09, 2.89, 1.46], [0.53, 1.18, 5.22], [4.28, 3.44, 5.5], [9.38, 3.06, 4.07], [6.99, 9.97, 7.44], [5.47, 4.18, 1.91], [8.81, 7.33, 3.15], [0.73, 5.33, 3.69], [1.99, 3.22, 4.34], [4.21, 2.48, 3.46], [5.78, 8.07, 9.31], [1.76, 9.33, 6.29], [1.65, 9.24, 8.98], [8.18, 5.5, 5.02], [9.03, 2.86, 8.98], [8.56, 8.8, 9.48], [8.07, 1.5, 5.72], [6.75, 3.02, 0.11], [4.74, 6.56, 1.69], [2.43, 7.33, 2.48], [0.06, 0.96, 0.24], [7.75, 7.33, 7.44], [0.34, 1.12, 2.72], [4.1, 0.01, 7.64], [1.87, 2.72, 6.72], [6.56, 1.53, 2.17], [0.05, 7.47, 5.58], [8.09, 4.92, 2.48], [3.43, 7.38, 7.59], [5.68, 5.48, 5.0], [7.5, 7.01, 1.09], [5.58, 1.23, 5.45], [1.21, 9.07, 3.92], [3.07, 1.2, 5.21], [3.27, 4.88, 7.83]], "Si": [[5.77, 2.84, 2.88], [0.62, 4.0, 6.83], [3.86, 5.0, 9.42], [9.95, 9.74, 8.99], [9.52, 6.41, 4.37], [2.05, 5.73, 2.69], [0.42, 3.92, 9.03], [7.22, 8.58, 8.45], [4.17, 6.16, 4.71], [6.42, 4.64, 8.01], [0.32, 5.95, 0.06], [3.3, 1.66, 2.18], [4.05, 1.56, 8.46], [8.07, 4.18, 3.99], [9.39, 7.01, 7.08], [5.97, 6.77, 0.46], [3.55, 3.35, 7.1], [6.06, 9.9, 2.68], [5.5, 9.88, 6.57], [2.73, 8.92, 7.71]]}}, "density": {"method": "It's an input.", "g_per_cm3": 2.49}, "pressure": {"method": "The static pressure at that density, in r²SCAN+rVV10 by our DFT code.", "known_error": "It was within 1.5 GPa of VASP's in 19 films. It depends on the quench, and isn't a prediction of a deposited film's stress.", "caution": "Some of these results are doubtful; see the notes after them.", "gpa": 10.8, "notes_on_the_results": {"caution": ["At this density the quenched network is strongly compressed, so the values below aren't those of a film that is free of stress."]}}, "thermal_conductivity": {"method": "Calculated by the harmonic theory of Allen and Feldman, in r²SCAN+rVV10 without spin, by our plane-wave PAW DFT code. That relaxed the cell's atoms again at its volume, to 0.003 eV/Å, and found its force constants by perturbation theory, at 500 eV and the k-point (¼, ¼, ¼). They were interpolated to 4×4×4 wavevectors, with the long-ranged forces of the Born charges. A mode's diffusivity sums its couplings to the others by the heat flux, and we gave that sum's delta function a Gaussian's standard deviation of 2 meV, which is four spacings of the lower half of the modes. The modes have Bose–Einstein statistics, and the structure is frozen at every temperature. Anharmonicity, the long free paths of sound waves, any electrons' heat and a film's interfaces are left out.", "known_error": "It failed its check, and can read far too low. For 17 films of silicon nitride, silicon and carbon at room temperature, it gave a median 0.7 of the measured value, and 0.4 to 1.0 for eight in ten. It told them apart no better than one constant does. Hydrogenated silicon came out at a third of the measured value, and a bulk diamond-like carbon at under a tenth. Three carbon films read 0.8 to 1.5 at room temperature, and 0.4 to 0.9 at 100 K.", "cautions": ["Some of these results are doubtful; see the notes after them."], "at_300_k_w_per_m_k": 1.13, "along_x_y_and_z_at_300_k_w_per_m_k": [1.19, 1.1, 1.08], "by_temperature_w_per_m_k": {"100 K": 0.401, "150 K": 0.636, "200 K": 0.831, "250 K": 0.992, "300 K": 1.13, "400 K": 1.32, "500 K": 1.45, "600 K": 1.54}, "notes_on_the_results": {"cautions": ["In this cell, halving or doubling the Gaussian changes the value at 100 K by 17%."]}}, "dielectric_response": {"method": "Perturbation theory in r²SCAN+rVV10 by our DFT code, on a shifted 2×2×2 mesh, with the ions' part from the harmonic modes at Γ. One soft mode can dominate that part in a cell.", "known_error": "These weren't checked against measurements, and defect levels in a quenched cell's gap can inflate them. In 16 cells the electronic constant was a median 7% above that of a method in VASP, and the static one 11%.", "electronic_dielectric_constant": 4.55, "static_dielectric_constant": 8.38, "mean_born_charges_e": {"B": 1.99, "H": -0.4, "N": -2.33, "Si": 2.73}}, "run_times": ["r²SCAN+rVV10 relaxation, perturbation theory with a field and Allen–Feldman sums in our DFT code (132 atoms): 706 s on 16 vCPUs (AMD EPYC)."]}